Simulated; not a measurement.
{"film": "amorphous InGaZnO₄ (cooled at 270 K/ps)", "defect": "one added H", "method": "Plane-wave PAW DFT in VASP 6.6.1, with the potentials In_d, Ga_d_GW, Zn, O and H, at 450 eV, in a periodic amorphous cell of about 72 metal atoms, made self-consistent at the one k-point (¼, ¼, ¼). Each run begins with a rough one in PBEsol, which in a charged cell gives a BRMIX warning, as it starts from neutral atoms. Every run is a single point at a structure that r²SCAN relaxed in our DFT code, in a cell that a learned potential had quenched. A defect's structure is a minimum from a search about one site. It needn't be the lowest there, nor its charge the stable one. The cell has one defect for about 100 O, and a uniform background cancels any charge. Its O are matched to the perfect film's by the least movement, which also names any vacant site, and a distance from the defect is from the nearest of that site and its H. r²SCAN and LAK are meta-GGAs, and HSE06 is a screened hybrid. A shift is a core electron's binding energy, as XPS sees it, less its element's mean in the perfect cell. An initial-state shift has no hole, and is that of the depth of r²SCAN's 1s level, for the metals too. A shift with the hole comes from the cost in total energy of taking an electron from one atom's O 1s, In 3d, Ga 2p or Zn 2p shell and out of the cell, while the valence electrons relax, without spin, and the atoms and the other core electrons are held. That cost less the 1s level's depth is set against its mean over eight O, or two atoms of that metal, drawn at random from the perfect cell, and the difference is added to the initial-state shift. A defect's cell is aligned with the perfect one on the levels of the half of the atoms that lie furthest from the defect. The atoms described are any hydroxyl's O, the nearest metal to any H on metal and, where electrons are trapped, the nearby metal or pair of metals whose spheres gain most s electrons in r²SCAN. Beside an H, those must also match the metals that hold the electrons in our DFT code. If that leaves no O or no metal, the most changed one is added, which is that within 4 Å whose 1s level the defect moves most, up or down. In, Ga and Zn count as bonded to O within 2.65, 2.35 and 2.5 Å, and to H within 2.45, 2.2 and 2.25, and H to O within 1.3.", "film's_making": "The film is modelled by 8 cubic, periodic and stoichiometric cells of 168 atoms, with no surface and no hydrogen of their own. A learned potential cooled each from a melt, at 270 K/ps from 1,900 to 700 K, at no pressure. r²SCAN relaxed the cells to zero pressure, though a cube keeps a shear stress of about 1 GPa, and aged them: it put a vacancy (neutral, and +2) or a proton at each O, or a hydride beside each metal atom, relaxed, undid that and relaxed again, and kept any form that was over 0.04 eV lower with no O–O or metal–metal bond. A wider search can still find lower ones. A sputtered or ALD film isn't made so, and its structure may differ.", "known_errors": "An initial-state shift can have the wrong sign beside a defect: in our first 450 or so defects, r²SCAN's hole added 0.4 to 1.0 eV at a hydroxyl, and took 0.3 to 1.0 eV from a metal with trapped electrons, 0.2 ± 0.1 from a hydride's metal and 0.1 ± 0.2 from an O beside a vacancy. Beside a charged defect that was alone, with no free carriers, the shifts would be roughly 0.2 eV higher for each positive charge and lower for each negative one, which can be 100% of them, and that isn't added. The few drawn atoms leave the zero of the shifts with a hole unsure by about 0.04 eV, or 8% of a shift of 0.5 eV. In five defects' cells, a cutoff of 600 eV or four k-points moved r²SCAN's shifts by at most 0.01 eV, or 2% of their mean size. Between gases, such shifts were within about 5% of those of PySCF with all electrons, though each metal had only two or three gases. No larger cell was tried, and no second code has repeated a film.", "lab_check": "Against hydroxyls' measured O 1s shifts in eight crystalline hydroxides and oxyhydroxides, r²SCAN's were 14% (0.16 eV) off on average, mostly too small, which passes our bar of 25%. LAK's and HSE06's were 12% off. In amorphous InGaZnO₄, ZnGa₂O₄ and ZnAl₂O₄, seven separations of O 1s from a metal's line, less the same in that metal's own oxide, were 92% (0.23 eV) off in r²SCAN, which misses that bar, though the sources themselves scatter by 0.1 to 0.3 eV. The shifts of metal–metal bonds in GaSe and InSe had the right sign and were 33% too small, but are too few for a test. No shift at a vacancy or a hydride was checked.", "series": "XPS shifts: added H atoms in amorphous InGaZnO₄ (cooled at 270 K/ps)", "cell": {"name": "cell 3, site 101", "atoms_with_no_defect": "In24 Ga24 Zn24 O96", "side_Å": 13.01, "film's_density_g/cm³": 5.75}, "charge": "−1", "hydrogen_is": "a hydroxyl", "atoms_within_4_Å_of_the_defect_or_described_below,_by_their_numbers_in_this_cell,_xyz_in_Å": "H 168: 0.00 0.00 0.00; O 147: -0.89 -0.02 -0.37; In 18: -2.05 -1.81 -0.08; In 16: -1.06 0.15 -2.58; O 146: -0.20 -2.83 0.47; O 101: 0.36 0.46 3.00; Ga 30: 1.64 -2.75 0.49; O 104: 2.32 -2.27 -1.14; O 113: 2.35 -1.73 1.84; In 19: 1.35 2.21 2.29; Zn 58: 0.91 -2.16 -2.57; O 108: 0.34 1.64 -3.06; O 117: 0.49 3.38 0.80; O 154: 2.86 0.39 -2.04; O 77: -2.65 -1.24 -2.02; O 80: 3.00 1.27 1.56; Zn 62: 1.45 0.07 -3.34; O 119: -2.72 1.60 -2.00; O 150: -3.72 -0.53 0.40", "about_this_form": ["In r²SCAN this form's highest filled level lies over the conduction edge or within 0.3 eV of it, so in a larger cell the band may take its electrons.", "Its H is bonded as at charge +1, and metals nearby trap the two further electrons. Except in Ga-rich films with no In, such forms nearly always lie over their site's form at +1 in HSE06, even with the Fermi level at the conduction edge."], "atoms": [{"line": "O 1s of atom 147", "is": "a hydroxyl's O", "neighbours_(and_how_many_O_each_metal_has)": "In at 2.15 Å (6 O), In at 2.23 Å (5 O); H at 0.963 Å", "from_the_defect_Å": 0.96, "in_the_perfect_film": "Zn at 1.87 Å (4 O), Zn at 1.94 Å (4 O), In at 2.03 Å (5 O)", "moved_from_there_Å": 2.52, "initial-state_shift_in_r²SCAN_eV": -0.11, "of_which_the_change_from_the_perfect_film_eV": 1.03, "shift_with_the_hole_eV": {"r²SCAN": 0.59, "LAK": 0.7, "HSE06": 0.56}}, {"line": "Zn 2p of atom 58", "is": "a metal with a share of the trapped electrons", "neighbours": "O at 1.93, 2.02 and 2.24 Å; nearest metal Zn at 2.42 Å", "from_the_defect_Å": 3.48, "in_the_perfect_film": "O at 1.87, 1.92, 1.96 and 2.10 Å; nearest metal Zn at 2.89 Å", "moved_from_there_Å": 0.54, "s_electrons_gained_in_r²SCAN": 0.09, "initial-state_shift_in_r²SCAN_eV": 0.59, "of_which_the_change_from_the_perfect_film_eV": 1.07, "shift_with_the_hole_eV": {"r²SCAN": -0.21, "LAK": -0.28, "HSE06": -0.29}}, {"line": "Zn 2p of atom 62", "is": "a metal with a share of the trapped electrons", "neighbours": "O at 1.91, 1.94 and 1.94 Å; nearest metal Zn at 2.42 Å", "from_the_defect_Å": 3.64, "in_the_perfect_film": "O at 1.91, 1.91, 1.94 and 1.95 Å; nearest metal In at 2.80 Å", "moved_from_there_Å": 0.15, "s_electrons_gained_in_r²SCAN": 0.05, "initial-state_shift_in_r²SCAN_eV": 0.15, "of_which_the_change_from_the_perfect_film_eV": 0.91, "shift_with_the_hole_eV": {"r²SCAN": -0.59, "LAK": -0.72, "HSE06": -0.68}}], "other_atoms_within_4_Å": {"columns": "the atom (and its neighbours), its distance from the defect in Å, its initial-state shift in r²SCAN, and the change in that from the perfect film, in eV", "rows": ["In 18 (6 O, was 5 O) 2.73 -0.11 -0.36", "In 16 (5 O) 2.79 -0.18 0.24", "O 146 (In2Ga) 2.88 -0.14 -0.21", "O 101 (In2Ga) 3.05 -0.02 0.03", "Ga 30 (4 O) 3.24 -0.14 -0.11", "O 104 (Ga2Zn) 3.44 0.14 -0.08", "O 113 (InGaZn) 3.45 0.16 -0.03", "In 19 (5 O) 3.46 -0.22 0.04", "O 108 (In2Zn) 3.49 -0.84 -0.01", "O 117 (In2Zn) 3.51 -0.40 -0.02", "O 154 (Ga2Zn) 3.53 -0.13 -0.08", "O 77 (In3Zn) 3.56 -0.08 -0.25", "O 80 (InZn2) 3.61 -0.75 0.04", "O 119 (In3Zn) 3.74 0.43 -0.22", "O 150 (InGaZn) 3.78 -0.52 -0.35"]}, "initial-state_shifts_in_r²SCAN_of_the_cell's_95_O_other_than_a_hydroxyl's": {"mean_change_from_the_perfect_film_of_the_11_within_4_Å_eV": -0.11, "greatest_eV": {"here": 0.96, "at_the_same_sites_in_the_perfect_film": 1.0}, "number_over_+0.8_eV": {"here": 6, "at_the_same_sites_in_the_perfect_film": 6}}, "rough_addition_to_the_shifts_beside_the_defect_if_it_were_alone,_with_no_background_or_free_carriers,_as_a_point_charge_in_the_film's_calculated_static_permittivity_eV": -0.21, "mean_seconds_for_one_hole_on_16_vCPUs,_with_the_last_two_starting_from_r²SCAN's_orbitals": {"the start in PBEsol": 235, "r²SCAN": 434, "LAK": 511, "HSE06": 2703}, "run_times": ["r²SCAN ground state, with core levels and field gradients, in VASP, 2 runs (168 to 169 atoms): 626 to 688 s each on 16 vCPUs (AMD EPYC).", "single points with a core hole in r²SCAN, then LAK, then HSE06, in VASP, 3 runs (169 atoms): 3,306 to 4,577 s each on 16 vCPUs (AMD EPYC).", "LAK ground state, with core levels and field gradients, in VASP (169 atoms): 572 s on 16 vCPUs (AMD EPYC).", "HSE06 ground state, with core levels and field gradients, in VASP (169 atoms): 2,764 s on 16 vCPUs (Intel Xeon)."]}